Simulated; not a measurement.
{"formula": "MgS", "space_group": "Fm-3m", "property": "point defect", "of": {"defect": "O on S's site"}, "method": {"name": "r²SCAN supercell at one k-point, searched from several starting structures in PBEsol, corrected for its size, and set against HSE06's band edges", "program": "VASP 6.6.1, with our DFT code for the band edges and the permittivity, and pydefect 0.10.1 for the correction", "known_error": "This sort of defect wasn't checked systematically, but donors' levels deeper than 0.1 eV were 0.4 eV from measured ones on average, and anion vacancies' 0.6 eV, and localised holes were up to 0.8 eV too deep; formation energies were 0.5 eV off for Schottky and Frenkel pairs, nearly all in halides, and a like calculation of neutral oxygen vacancies was 0.8 eV off."}, "notes": ["Aligned by the mean electrostatic potential, HSE06's valence-band top lies 0.43 eV below r²SCAN's, and its conduction-band bottom 0.06 eV below r²SCAN's, whose gap is 3.43 eV with the supercell's settings. Unless it is said below, a deep level stays put while those edges move, so its depth changes by that edge's shift.", "O₂ is taken as no richer than at 1000 K and 1 bar, and all else is at 0 K.", "The remaining notes are on the crystal's structure and ground state.", "The gap in r²SCAN is typically 20 to 30% too narrow, by our tests."], "caution": "Some of these results are doubtful; see the notes after them.", "structure": {"cell": {"a": 5.204}, "sites": [["Mg", "4a", 0, 0, 0], ["S", "4b", 0.5, 0.5, 0.5]], "relaxed_in": "r²SCAN", "starting_structure": "a measured one from the Crystallography Open Database"}, "values": {"host_band_gap_eV": 3.81, "stable_charges": [1, 0], "transition_levels": [{"charges": "+1/0", "above_valence_band_eV": 0.07, "below_conduction_band_eV": 3.73}], "formation_energy_with_fermi_level_at_valence_band_top_eV": {"+2": 1.42, "+1": 1.39, "0": 1.46, "-1": 5.66, "-2": 9.88}, "formation_energy_with_fermi_level_in_mid_gap_eV": 1.46, "growth_for_these_energies": {"favours_the_defect": "most", "chemical_potentials_from_elements_at_0_K_eV": {"O": -2.59, "S": 0.0}, "in_equilibrium_with": ["solid MgO from the Materials Project"]}, "unpaired_electrons": {"+1": 1, "0": 0}}, "ground_state": {"method": "r²SCAN", "program": "our DFT code", "energy_above_hull_meV_per_atom": 0, "magnetic_order": "none"}, "notes_on_the_results": {"notes": ["Charges from +2 to −2 were calculated, in a supercell of 54 atoms whose images lie 11.0 Å apart. There, at one mean-value k-point, away from Γ, VASP relaxed 16 defect structures with PBEsol, and then, with r²SCAN, the best at each charge that the defect held. A relaxation stops, often at its first step in the second functional, once it is predicted to gain under 4 meV more in the first or 8 meV in the second, and that gain is counted. One that runs out of steps may have up to 50 meV left. The size correction (after Kumagai and Oba) uses a static permittivity of 14.5.", "At the level (+1/0) the hole is localised on a pair of S that were 3.65 Å apart, though it is at the point of spreading. Its energy is taken from the orbital that it empties, in the distorted cell with that orbital filled, since r²SCAN would spread it out, and moves with the valence-band top from r²SCAN to HSE06. In our tests holes that spread this far over their neighbours came out 0.2 to 0.3 eV too deep in a cell of the usual size. No negative state was found to be stable in the gap (though the crossing (0/−1) lies only 0.39 eV inside the conduction band).", "At a charge of 0, it has 4 Mg at 2.12 to 2.15 Å, where S had 6 Mg at 2.60 Å, and lies 0.4 Å off the site. At a charge of +1 the defect has the localised hole. It is shared by two S, which close from 3.65 to 3.49 Å and hold 40% and 18% of its orbital.", "At a charge of +2 it or the atoms near it can rearrange, but the best such structure that was found misses being stable by 0.03 eV where it comes nearest: it has 1 S at 1.71 Å and 2 Mg at 2.00 Å, where S had 6 Mg at 2.60 Å, and lies 2.0 Å off the site.", "These further numbers aren't settled. The distortion that traps the hole costs 0.80 eV, so that its light would peak at 2.93 eV.", "At a charge of +1 the hole is no deeper than so loose a carrier can come out too deep, so it may not be localised at all. The level (+1/0) lies so near the valence-band top that the charge +1 may not be stable. An electron that might trap itself beside it wasn't sought. Only the nearest neighbours are listed, so longer bonds may be left out. HSE06 often makes so wide a gap too narrow, by a few tenths of an eV or, in the widest, by over 2 eV, so levels may lie further from one edge or both than is given, and one just inside the true gap may be missed. The edges' error also passes into the formation energies of charged states, and of those with a shallow or localised carrier.", "The remaining notes are on the crystal's structure and ground state.", "Learned potentials relaxed some other structures of this formula and put them higher, and DFT didn't calculate them, so one may still be lower."]}, "run_times": {"this_property": ["Our DFT code, r²SCAN single point (2 atoms, 6×6×6 k-mesh): 3 s on 4 vCPUs (Intel Xeon).", "Our DFT code, HSE06 single point with band energies (2 atoms, 5×5×5 k-mesh, bands at 3 k-points): 2 s on 16 vCPUs (AMD EPYC 9R45).", "Our DFT code, r²SCAN single point with band energies (2 atoms, 8×8×8 k-mesh, bands at 4 k-points): 6 s on 4 vCPUs (Intel Xeon).", "Our DFT code, r²SCAN DFPT Γ-point phonons, permittivity and Born charges with their ground state (2 atoms, 6×6×6 k-mesh, 6×6×6 k-mesh for the density and further k-points of its own for the field's response): 13 s on 4 vCPUs (Intel Xeon).", "pydefect, finite-size charge corrections, 22 runs: 1 to 3 s each on 4 vCPUs (AMD EPYC), summing to 44 s.", "Its runs, timed or not, include those on the perfect crystal, and any on an element, but not those behind its hull of competing phases."]}}